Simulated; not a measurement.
{"formula": "LaYCu2O2Te2", "space_group": "P4mm", "property": "vacancy", "of": {"defect": "Cu vacancy", "charge": 0}, "method": {"name": "r²SCAN supercell, relaxed in a fixed cell", "program": "dft", "known_error": "In 25 pure metals the vacancy's energy was 0.3 eV from the measured one on average and up to 1.1 eV off, and five vacancies other than O's in compounds with a gap were 0.2 to 1.1 eV too low; no alloy or metallic compound was checked, and of magnetic compounds only two oxides, whose O vacancies were 0.3 and 0.9 eV too high."}, "notes": ["It is in a supercell of 64 atoms that repeats every 11.5 Å.", "This functional tends to spread holes that may really be localised, with a distortion and a deep level, and no starting structure was made to localise a single one.", "Only the neutral defect was calculated, though in a crystal with a gap a charged one may cost less.", "The values leave out spin–orbit coupling.", "The remaining notes are on the crystal's structure and ground state.", "r²SCAN puts Cu's and Ag's filled d levels too high, so such a compound's gap is typically 0.6 to 1.1 eV too narrow, and can close.", "With spin–orbit coupling a gap in r²SCAN is usually too narrow, so it needn't be nearer the real one than the gap without."], "caution": "Some of these results are doubtful; see the notes after them.", "values": {"formation_energy_with_its_atom_put_in_its_element_eV": -0.18, "the_same_with_no_atom_moved_eV": -0.12, "element_as": "fcc Cu (space group Fm-3m)", "change_of_net_moment_muB": null}, "structure": {"cell": {"a": 4.079, "c": 9.401}, "sites": [["La", "1a", 0, 0, 0], ["Y", "1b", 0.5, 0.5, 0.24], ["Cu", "2c", 0.5, 0, 0.6211], ["O", "2c", 0.5, 0, 0.1323], ["Te", "1a", 0, 0, 0.4416], ["Te", "1b", 0.5, 0.5, 0.7997]], "relaxed_in": "r²SCAN", "starting_structure": "a calculated one from the Open Quantum Materials Database"}, "ground_state": {"method": "r²SCAN", "program": "dft", "energy_above_hull_meV_per_atom": 38, "magnetic_order": "none"}, "notes_on_the_results": {"notes": ["Since its energy is below zero, the perfect crystal would give up some Cu to the element.", "Relaxing moves the nearest atoms: 4 Te by 0.04 Å inwards on average; 4 Cu by under 0.01 Å.", "It has no moment in this cell, where both spins share an odd number of electrons equally, though a lone vacancy would have at least one unpaired. The crystal's gap in r²SCAN is 1.50 eV, and the vacancy leaves 1.0 holes in the valence band or near it. Electrons or holes crowd the band of so small a cell, and an estimate of that, 0.04 eV, has been taken off the energy.", "A learned potential (PET-OMat) gave DFT its first guess, and found no other low minimum by pushing the atoms around this vacancy."]}, "run_times": {"this_property": ["The learned potential PET-OMat, relaxations of a supercell with a vacancy (63 atoms, 1 defect position): 29 s on 16 vCPUs (Intel Xeon).", "r²SCAN relaxation in a fixed cell, 2 runs (9 k-points, 5 steps): 34 s (64 atoms) and 42 s (63 atoms) on 16 vCPUs (AMD EPYC).", "r²SCAN single point, 4 runs (63 atoms): from 30 s (9 k-points) to 56 s (9 k-points, spin-polarised) on 16 vCPUs (AMD EPYC), summing to 2.9 min.", "r²SCAN single point, 2 runs (8 atoms): 8 s (72 k-points) and 11 s (128 k-points) on 4 vCPUs (AMD EPYC).", "Together these used 75 vCPU-minutes.", "Its runs, timed or not, include those on the perfect crystal, but not any shared ones behind its element's energy."]}}